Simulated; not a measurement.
{"formula": "Sr3Cu2Si2", "space_group": "C2/m", "property": "relaxed structure and formation energy", "method": {"name": "r²SCAN", "program": "dft", "known_error": "On alloys and other crystals with few anions or none in our tests, it missed measured formation enthalpies by 0.05 eV per atom and volumes by 1.5% on average. Its competing phases and elements may have used any of our builds. Put on one zero, their energies agreed within 0.13 meV per atom in nine of ten, but about one magnetic run in fifty ended in another state."}, "notes": ["A learned potential took the relaxation's first steps, and DFT finished it. No distortion of lower symmetry was looked for, except any that an order of spins or orbitals brings, so the crystal may be unstable against one.", "The hull is built from a list of measured and predicted phases of these elements, in the same method. Most of those were relaxed by a learned potential and then loosely by DFT, which in a few left the potential's cell as it was.", "In our tests the cohesive energies of 22 transition metals missed by 0.4 eV per atom on average, and a compound carries its elements' errors in proportion.", "The states at the Fermi level are averaged over about 0.1 eV.", "A label such as Sr1 counts that element's sites, in the structure's order.", "The formation energy is relative to fcc Sr (ferromagnetic in r²SCAN, unlike the real metal; the moments lower that metal by about 8 meV per Sr atom), fcc Cu and diamond Si.", "Our list of phases has no other structure of this formula, so none was compared."], "values": {"formation_energy_eV_per_atom": -0.28, "energy_above_hull_meV_per_atom": 105, "cohesive_energy_eV_per_atom": 3.5, "band_gap_eV": 0.0, "states_at_fermi_level_per_eV_per_atom": 0.54, "unenhanced_sommerfeld_coefficient_mJ_per_K2_per_mol_of_atoms": 1.26, "density_g_per_cm3": 4.12, "volume_Å3_per_atom": 25.71, "magnetic_order": "none", "dimensions_of_bonding": 3, "is_polar": false, "nearest_neighbours_Å": {"Cu–Si": 2.41, "Sr–Cu": 3.06}, "neighbours": {"Sr1": "6 Cu (4 at 3.32 and 2 at 3.34 Å) and 4 Si at 3.44 Å", "Sr2": "3 Cu (1 at 3.06 and 2 at 3.09 Å), 5 Si (2 at 3.23, 2 at 3.24 and 1 at 3.36 Å) and 4 Sr (2 at 3.82, 1 at 3.85 and 1 at 3.96 Å)", "Cu": "1 Si at 2.41 Å, 2 Cu at 2.73 Å and 6 Sr at 3.06 to 3.34 Å", "Si": "1 Cu at 2.41 Å, 1 Si at 2.43 Å (Cu–Si–Si 111°) and 7 Sr at 3.23 to 3.44 Å"}, "lowest_mixture_of_other_formulas": [{"formula": "Sr2Cu3Si2", "space_group": "R-3m", "share_of_atoms": 0.556, "formation_energy_eV_per_atom": -0.369, "structure_is_from": "our own calculations"}, {"formula": "Sr2Si", "space_group": "Pnma", "share_of_atoms": 0.381, "formation_energy_eV_per_atom": -0.463, "structure_is_from": "the Materials Project"}, {"formula": "SrCu3", "space_group": "R-3m", "share_of_atoms": 0.064, "formation_energy_eV_per_atom": -0.062, "structure_is_from": "OQMD"}], "energy_above_that_mixture_meV_per_atom": 105}, "structure": {"cell": {"a": 11.25, "b": 4.596, "c": 7.524, "beta": 112.31}, "sites": [["Sr", "2a", 0, 0, 0], ["Sr", "4i", 0.1827, 0, 0.6424], ["Cu", "4i", 0.3135, 0, 0.0804], ["Si", "4i", 0.4835, 0, 0.6506]], "relaxed_in": "r²SCAN", "before_relaxation": {"source": "a calculated one from the Alexandria database", "space_group": "C2/m", "cell": {"a": 11.283, "b": 4.622, "c": 7.546, "beta": 112.23}, "sites": [["Sr", "2a", 0, 0, 0], ["Sr", "4i", 0.1826, 0, 0.6402], ["Cu", "4i", 0.3132, 0, 0.0804], ["Si", "4i", 0.4828, 0, 0.6499]]}}, "notes_on_the_results": {"notes": ["No moments survive from a start with parallel spins."]}, "run_times": {"relaxation_and_ground_state": ["The learned potential PET-MAD, first guess at the structure, which DFT may not use (7 atoms): 12 s on 4 vCPUs (Intel Xeon).", "r²SCAN single point, 3 runs (7 atoms): from 11 s (200 k-points, light settings) to 21 s (60 k-points, spin-polarised) on 4 vCPUs (AMD EPYC), summing to 50 s.", "r²SCAN single point (7 atoms, 525 k-points): 7 s on 16 vCPUs (AMD EPYC).", "r²SCAN relaxation (7 atoms, 240 k-points, 5 steps): 12 s on 16 vCPUs (AMD EPYC).", "r²SCAN single point with band energies (7 atoms, 288 k-points, bands at 386 k-points): 9 s on 16 vCPUs (AMD EPYC).", "Together these used 12 vCPU-minutes."]}}